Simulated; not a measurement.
{"formula": "SrMg2Au", "space_group": "Cmcm", "property": "phonon-limited electrical resistivity", "method": {"name": "Harmonic phonons and their coupling to the electrons by linear response in PBEsol, with spin–orbit coupling, and then the Boltzmann equation, whose result our own script scales to the converged plasma energy", "program": "dft", "known_error": "In our tests on 16 heavy metals it gave 0.6 to 1.3 times the measured resistivities, and typically 0.85 times."}, "notes": ["Sr and Mg are ordered here on sites with like surroundings, over which a real sample may mix them at random. The resistivity is the ordered model's. Scattering by disorder is left out, and can far outweigh the phonons', so the disordered alloy's may be many times higher.", "The mesh of phonons stands for a supercell 11 Å wide. The electrons' smearing of 0.4 eV, with which the phonons were calculated, can hide a weak charge-density wave. For the sums over the Fermi surface, the phonons and their coupling were interpolated onto a much denser mesh.", "The resistivity that is given without an axis is the inverse of the conductivity's mean over directions, the mean free path is a mean too, and the plasma energy a root mean square.", "In our tests on 19 superconductors, which were without spin–orbit coupling, λ in PBEsol missed the value inferred from experiment by a factor of 1.4 on average.", "It's in PBEsol since we don't run r²SCAN's linear response with spin–orbit coupling."], "caution": "Some of these results are doubtful; see the notes after them.", "structure": {"cell": {"a": 4.43, "b": 11.314, "c": 8.362}, "sites": [["Sr", "4c", 0, 0.0523, 0.25], ["Mg", "8f", 0, 0.3355, 0.0589], ["Au", "4c", 0, 0.7701, 0.25]], "relaxed_in": "r²SCAN", "starting_structure": "a calculated one from the Materials Cloud three-dimensional crystals database, as copied in the data set Massive Atomic Diversity"}, "values": {"resistivity_300K_microohm_cm": 25, "resistivity_by_axis_300K_microohm_cm": {"a": 17, "b": 35, "c": 30}, "resistivity_rise_300K_percent_per_K": 0.35, "resistivity_77K_microohm_cm": 4.5, "resistivity_of_8nm_wire_along_best_of_three_axes_300K_microohm_cm": 29, "current_weighted_mean_free_path_300K_nm": 9.1, "drude_lifetime_300K_fs": 15, "electronic_thermal_conductivity_by_wiedemann_franz_300K_W_per_m_K": 30, "plasma_energy_eV": 3.7, "plasma_energy_by_axis_eV": {"a": 4.4, "b": 3.1, "c": 3.4}, "root_mean_square_fermi_speed_1e6_m_per_s": 0.48, "states_of_both_spins_at_fermi_level_per_eV_per_atom": 0.57, "electron_phonon_coupling_lambda": 0.29, "transport_electron_phonon_coupling": 0.29, "phonon_energy_below_which_half_of_the_transport_coupling_lies_meV": 12, "phonon_energy_below_which_half_of_the_resistivity_at_77K_lies_meV": 9.5}, "ground_state": {"method": "r²SCAN", "program": "dft", "energy_above_hull_meV_per_atom": 0, "magnetic_order": "none"}, "notes_on_the_results": {"notes": ["The values aren't for the structure given, but for the one to which it relaxes again in PBEsol without spin–orbit coupling, where its volume is 3.1% smaller.", "The density of states is averaged over much less than 0.1 eV, and a mean over that range differs from it.", "In μΩ cm, the resistivity is 1207 times the transport coupling, λ_tr, over the square of the plasma energy in eV, times 0.97 for how fully 300 K excites the phonons, and times 0.97 for the rest: the current favours the states that scatter least, and the bands change within kT of the Fermi level. The rise with temperature and the value at 77 K are by Ziman's formula, which at 77 K lay 10 to 80% above the full Boltzmann equation in our tests.", "The wire is a square one along a, the best of three directions at right angles, whose walls scatter every electron diffusely. Wires in other directions may differ: in our two tests on cubic metals, they gave up to 7% more in NiAl, and about twice as much in ReO₃.", "The mean free path isn't scaled to the converged plasma energy, and its convergence with the mesh for the Fermi surface wasn't checked. With an eighth of the points on the mesh for the Fermi surface, the resistivity comes out 1% higher, and the wire's differs by 1%. The full mesh's density of states is within 3% of the converged one. The phonons' own mesh wasn't refined. At q = (0, 0, 0.5), q = (0, 1, 0), q = (0.5, 0.5, 0) and q = (0.5, 0.5, 0.5) in the reciprocal axes of the cell that is given, where a distortion would double the primitive cell, the phonons are merely interpolated, so an instability there could be missed."]}, "run_times": {"this_property": ["PBEsol single point, 2 runs (8 atoms): 7 s (48 k-points) and 21 s (480 k-points) on 4 vCPUs (Intel Xeon).", "PBEsol relaxation (8 atoms, 240 k-points, 5 steps): 23 s on 4 vCPUs (Intel Xeon).", "PBEsol+SOC DFPT electron–phonon coupling with its ground state, Boltzmann resistivity and Eliashberg equations (8 atoms, 162 k-points, 6-point q-mesh, 3,072-point fine k- and q-mesh): 1.8 h on 60 vCPUs (Intel Xeon).", "Together these used 106 vCPU-hours."]}}